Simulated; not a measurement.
{"formula": "InAlSb2", "space_group": "I-42d", "property": "barrier to an ion's migration", "of": {"ion": "Al", "charge": 3, "mechanism": "interstitial", "path": "the easiest"}, "method": {"name": "r²SCAN+rVV10 in a supercell, on paths from nudged elastic bands in the learned potential PET-MAD", "program": "The DFT code, with UPET 0.3.1 and ASE 3.30 for the paths", "known_error": "For insulators' own interstitials we have compared only four barriers with measurements, and plain r²SCAN was 0.2 to 0.4 eV too low for F in three fluorites, and 0.06 for Ag in AgBr."}, "notes": ["The values leave out spin–orbit coupling.", "The remaining notes are on the crystal's structure and ground state.", "Without spin–orbit coupling, a narrow gap in r²SCAN+rVV10 of a compound of Sb, Te, Hg or Tl can be too wide as well as too narrow.", "With spin–orbit coupling a gap in r²SCAN+rVV10 is usually too narrow, so it needn't be nearer the real one than the gap without."], "values": {"barrier_eV": null}, "structure": {"cell": {"a": 6.335, "c": 12.634}, "sites": [["In", "4a", 0, 0, 0], ["Al", "4b", 0, 0, 0.5], ["Sb", "8d", 0.271, 0.25, 0.125]], "relaxed_in": "r²SCAN+rVV10", "starting_structure": "a calculated one from the Alexandria database"}, "ground_state": {"method": "r²SCAN+rVV10", "program": "dft", "energy_above_hull_meV_per_atom": 0, "magnetic_order": "none"}, "notes_on_the_results": {"notes": ["No barrier is given, since with the charge of Al as a simple ion, the supercell of one of the interstitial's forms has an empty level that is no higher than the top of the crystal's valence band, so the interstitial wouldn't keep that charge in r²SCAN+rVV10.", "The search ran in the learned potential PET-MAD, in a supercell of 64 atoms that repeats every 12.7 Å, with the crystal's lattice held. The interstitial is made by adding Al³⁺, against a uniform background charge. A real interstitial may take a lower charge than that.", "As the potential relaxes it in this supercell, without DFT, the interstitial can rest in several forms. Form A is at (0.00, 0.00, 0.76), with 4 Sb at 2.77 Å, 3 Al at 3.21 to 3.30 Å and 3 In at 3.24 to 3.31 Å. Form B, which is 0.11 eV higher, is at (0.25, 0.26, 0.38), with 2 Al at 2.81 Å and 2 In at 2.93 Å. In r²SCAN+rVV10, form A is the lowest, and form B is 0.45 eV higher.", "Energies are counted from the interstitial's lowest form, and the potential's values, in the same supercell, are in brackets. Those, and the lengths of the hops, come from structures that the potential relaxed and DFT didn't. The interstitial's hop calculated in r²SCAN+rVV10 is one from form A to form B, of 2.65 Å along ⟨221⟩, with its saddle at 0.65 eV (0.69).", "The potential's own energies, on structures that it relaxed and DFT didn't, give 0.69 eV in this supercell. Taken as they stand, DFT's give a path along a, or along a like direction in a separate row at 0.65 eV. That figure fails a check, so it may be far off, and doesn't count as a value.", "In the supercell the potential has 0.69 eV for the saddle that limits its own easiest path, and on the same structures, with no atom moved, a second potential, PET-OMat, has 0.71 eV."]}, "run_times": {"this_property": ["The learned potential PET-MAD, relaxations and nudged elastic bands for an interstitial's hops (65 atoms, at least 2 paths, minima and saddles relaxed again with 321 atoms): 2.0 min on 16 vCPUs (AMD EPYC).", "The learned potential PET-MAD, finite-difference Hessian to precondition DFT's steps, 3 runs (65 atoms): 81 to 90 s each on 4 vCPUs (AMD EPYC), summing to 4.3 min.", "r²SCAN+rVV10 single point, 12 runs (65 atoms, 1 k-point, charged cell): 11 to 17 s each on 16 vCPUs, summing to 2.8 min.", "Together these used 93 vCPU-minutes."]}}